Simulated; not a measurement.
{"formula": "NaLaRu2O8", "space_group": "P1", "property": "orbital make-up of the electronic states", "method": {"name": "r²SCAN, with Löwdin's projections of the states", "program": "our DFT code", "known_error": "In our tests on 61 crystals, our DFT code and VASP agreed within 0.05 eV on a centre and 1 point on a share nine times in ten, but another choice of orbitals often changes a share by 10 to 60% of itself, and typically moves a centre by 0.1 eV, or by 0.3 for an early metal's d and 0.7 for a metal's p."}, "notes": ["Our DFT code projects the states on free atoms' orbitals, made orthogonal by Löwdin's method, and our own script averages over energy, so counts and shares are approximate.", "A shell's centre is the mean energy of the middle 80% of its filled states, over all its element's atoms, and its marks are the means around their 10% and 90% points. Its count includes its share of the bonds, so a formally empty shell has one too.", "What a shell has below the lowest energy that is counted, as in the 2s bands of N, O and F, is left out, so its count can be short.", "Energies are from the valence-band top, and states are counted down to −12 eV. A shell may have gaps between its marks, so its centre is a mean and needn't be a level. Weight in a distant band can pull a mark far out, and the centre too.", "The shares of the highest filled and the lowest empty state are means over any states that are degenerate with them. Those within 0.3 eV can differ, since a flatter band nearby can outweigh that state.", "The rest of the states lies in shells that aren't named, such as most elements' outer s, or in no orbital, as between the atoms. Most metals' empty p shells aren't projected on, so their neighbours' counts and shares take in part of that weight.", "The d shell of La is wide enough to take in part of the neighbours' states, so its weight in the filled states can be too high.", "The f shell of La is empty in the free atom, so its count is mixed in from other states, and its weight in the filled states depends much on the projection.", "The remaining notes are on the crystal's structure and ground state.", "r²SCAN can choose the wrong magnetic order, or give one to a crystal that really has none."], "caution": "The crystal's structure or ground state is in some doubt; see the notes after the results.", "values": {"filled_shells": {"La 5d": {"electrons_per_atom": 1.1, "centre_eV": -4.15, "lower_mark_eV": -6.6, "upper_mark_eV": -1.2}, "La 4f": {"electrons_per_atom": 0.2, "centre_eV": -2.94, "lower_mark_eV": -5.7, "upper_mark_eV": -0.5}, "Ru 4d": {"electrons_per_atom": 5.4, "centre_eV": -5.38, "lower_mark_eV": -6.8, "upper_mark_eV": -0.7}, "O 2p": {"electrons_per_atom": 4.7, "centre_eV": -3.53, "lower_mark_eV": -6.3, "upper_mark_eV": -1.3}}, "shares_within_0.3_eV_of_the_valence_band_top_percent": {"O 2p": 56, "Ru 4d": 38, "La 5d": 2, "La 4f": 1, "the rest": 3}, "shares_within_0.3_eV_of_the_conduction_band_bottom_percent": {"Ru 4d": 50, "O 2p": 43, "La 5d": 3, "La 4f": 1, "the rest": 3}, "shares_of_the_highest_filled_state_percent": {"O 2p": 58, "Ru 4d": 38, "La 5d": 1, "La 4f": 1, "the rest": 3}, "shares_of_the_lowest_empty_state_percent": {"Ru 4d": 50, "O 2p": 42, "La 5d": 4, "La 4f": 1, "the rest": 4}}, "structure": {"cell": {"a": 5.103, "b": 5.423, "c": 6.794, "alpha": 111.37, "beta": 110.34, "gamma": 94}, "sites": [["Na", "1a", 0, 0, 0], ["La", "1a", 0.2381, 0.7355, 0.4747], ["Ru", "1a", 0.4701, 0.483, 0.9494], ["Ru", "1a", 0.7572, 0.2695, 0.5321], ["O", "1a", 0.1699, 0.5852, 0.7816], ["O", "1a", 0.3115, 0.4495, 0.1408], ["O", "1a", 0.4026, 0.0518, 0.3477], ["O", "1a", 0.5244, 0.1514, 0.8354], ["O", "1a", 0.6243, 0.5465, 0.6893], ["O", "1a", 0.7875, 0.7268, 0.1459], ["O", "1a", 0.8645, 0.3185, 0.3286], ["O", "1a", 0.9181, 0.0335, 0.6304]], "relaxed_in": "r²SCAN", "starting_structure": "a calculated one from the Alexandria database"}, "ground_state": {"method": "r²SCAN", "program": "our DFT code", "energy_above_hull_meV_per_atom": 42, "magnetic_order": "antiferromagnetic"}, "notes_on_the_results": {"notes": ["The remaining notes are on the crystal's structure and ground state.", "The crystal's relaxation began in space group I-4 with 12 atoms in the primitive cell, and didn't keep that symmetry.", "Without a U, the gap in r²SCAN of a compound with moments on an open d shell can be several times too narrow.", "The ground state leaves out spin–orbit coupling, which is strong on Ru, and can change or remove the moments, and with them the order and any gap."]}, "run_times": {"this_property": ["Our DFT code, r²SCAN single point with density of states (24 atoms, 60 k-points, 648-point k-mesh for the density of states, spin-polarised): 4.5 min on 16 vCPUs (Intel Xeon)."]}}